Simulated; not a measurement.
{"step": "MoHOCl3* → MoOCl3* + H*", "face": "Mo(110)", "about": "Part of a network of reactions for the thermal atomic layer deposition of Mo on itself. The slab was cut from the crystal at rev-vdW-DF2's lattice (a = 3.149 Å), and is 6.7 Å thick, with its lowest 50% of atoms held. In rev-vdW-DF2's tests of this slab with Cl, CO and an adatom, a finer k-mesh than the energies' moved an energy of adsorption by up to 0.03 eV (1.5%), a wider cell (where the site was the same) by 0.02 eV (0.8%), and more held layers by 0.02 eV (0.9%), where the percentages are of those energies' mean size. ", "method": "Plane-wave PAW DFT in our DFT code. rev-vdW-DF2 made the structures and vibrations, from starts that learned potentials proposed, and r²SCAN+rVV10, optB88-vdW and RPBE are single points on those structures. optB88-vdW is close kin to rev-vdW-DF2, so their agreement shows little, and RPBE has no dispersion, so it binds large fragments too weakly. A star marks what is adsorbed. Each fragment is alone in its cell on a clean face, where a film that grows is crowded and rough. Energies are electronic, with no zero-point energy unless they say so. The slab is Mo64, with its lowest 32 atoms held, in a cell of 1.12 nm² by 25 Å, with a dipole correction. Its k-mesh is 2×2 shifted for structures and 3×3 for energies, which are extrapolated from a Gaussian smearing of 0.2 eV. Each energy had a search for lower electronic states. rev-vdW-DF2's also tested for a magnet, and the other methods have spin only where it found one. Wavenumbers are with the slab held still, so by the reduced mass the stretch of a bond to one of its atoms is too low, by up to about half where that atom is much the lighter. Reactants and products are each at their lowest found, and apart, from runs that aren't among those timed here. For a metal complex that any cycle doses, a whole silane, H2, O2, O3 and N2O, that is only among the forms in which it lands from the gas. Atoms count as bonded within 1.22 times the sum of their covalent radii plus 0.1 Å, and hollows of different stacking aren't told apart.", "search": "The learned potential PET-MAD began 18 scans and 40 guesses with the bonds half made, and refined the lowest, which it also tried at 24 other places. Another learned potential climbed from 32 copies of the lowest tops. DFT tried 3 of the lowest paths, and a lower one may exist. Moves between sites and conformers are taken to be faster than the step. One calculator jumped between all these structures, which is the likely cause of any warning on its trajectory's energy.", "known_errors": ["Against 15 barriers of small molecules on Ru, Rh, Ir and NiAl, derived from measurements (three are those of functionals that match molecular beams, one of them RPBE), the mean absolute error was 0.41 eV (46% of the mean size) in rev-vdW-DF2, 0.50 (55%) in r²SCAN+rVV10, 0.35 (39%) in optB88-vdW and 0.16 (18%) in RPBE. On average rev-vdW-DF2 put the 7 from the gas 0.56 eV (77%) too low, the 5 splittings on the surface 0.29 eV (31%) too low and the 3 recombinations 0.28 eV (22%) too high. In rev-vdW-DF2, 29 differences between them of over 0.2 eV (0.87 on average) were 58% off, and 86% had the right sign. So rev-vdW-DF2 missed our pass mark (0.2 eV and 25%, with differences under 50% off and 85% right in sign). RPBE met it. Trends between faces are barely tested. No measured case had a halogen, a precursor or a large ligand, or was on Mo or a silicide.", "In all 26 whole reactions that were checked against tabulated enthalpies (of metal halides, carbonyls and RuO₄), all four methods put the way from the gaseous precursor to the film too far uphill, by a mean 1.6 to 1.9 eV a molecule (47% to 57% of the mean size). Their spread doesn't show this error, and how it's shared among the steps is unknown.", "A random 162 steps were searched again on PET-MAD alone, about three times as hard and from another seed. In rev-vdW-DF2 its top was over 0.1 eV lower (about 14% of a typical barrier) in 24, and that much higher in 11. Only 10 of the lower ones were converged saddles that lead to the products, and those were at most 0.5 eV lower.", "As a test of the program alone, VASP made r²SCAN+rVV10 single points on the same structures for 1099 steps of smaller fragments without spin. Its barriers differed from our DFT code's by a mean 0.004 eV (0.6% of their mean size), and by at most 0.03."], "outcome": "On the lowest proposed path DFT couldn't converge this step's saddle, so the barrier is only an estimate, which may be too high or too low. The top is no stationary point: DFT relaxed it with its reacting coordinates held where PET-MAD's path was highest, and with springs on any other bond within the adsorbate that was about to part. ", "reaction_energy_eV": {"rev-vdW-DF2": -0.55, "r²SCAN+rVV10": -0.61, "optB88-vdW": -0.56, "RPBE": -0.31, "range": "0.30 eV, 59% of their mean size (0.06 eV without RPBE)", "signs": "agree"}, "in_rev-vdW-DF2": {"apart": {"MoHOCl3*": "Mo to 4 Mo; Cl to 2 Mo; Cl to 3 Mo; H to 2 Mo; O to 3 Mo", "MoOCl3*": "Mo to 4 Mo; Cl to 3 Mo; Cl to 2 Mo (×2); O to 3 Mo", "H*": "H to 3 Mo"}, "at_the_top": {"bonds_to_the_slab_Å": {"Mo1–Mo(s)": [2.4, 2.54, 2.92, 3.25], "Cl2–Mo(s)": [2.52, 2.6], "Cl3–Mo(s)": [2.54, 2.57], "H5–Mo(s)": [1.92, 2.06], "O6–Mo(s)": [2.1, 2.11, 2.13]}, "own_bonds_Å": {"Mo1–Cl2": 2.54, "Mo1–Cl3": 2.81, "Mo1–Cl4": 2.34, "Mo1–O6": 2.19}, "bader_charge_e": -2.16, "bader_charges_e": {"Mo1": 1.02, "Cl2": -0.57, "Cl3": -0.57, "Cl4": -0.55, "H5": -0.38, "O6": -1.1}, "work_function_eV": {"clean": 4.84, "with_it": 5.44}, "d_band_centre_of_the_bonded_atoms_when_clean_eV": -0.21, "largest_move_of_a_slab_atom_Å": 0.27, "wavenumbers_cm-1": "399i 18i 50 61 92 113 138 162 191 215 218 234 335 352 395 433 756 1231"}}, "run_times": ["a search for a fragment's poses with the learned potential PET-MAD (70 atoms): 449 s on 16 vCPUs (AMD EPYC).", "a search for a step's saddles with the learned potential PET-MAD (70 atoms): 544 s on 16 vCPUs (Intel Xeon).", "rev-vdW-DF2 search for a saddle and its ends in our DFT code, with the learned potential PET-MAD choosing the steps, 2 runs (70 atoms): 269 to 1,288 s each on 16 vCPUs (AMD EPYC).", "rev-vdW-DF2 relaxation of a slab in our DFT code (64 atoms): 29 s on 16 vCPUs (AMD EPYC).", "rev-vdW-DF2 single point on a slab in our DFT code, with a search for lower electronic states, 3 runs (64 to 70 atoms): 20 to 975 s each on 16 vCPUs (AMD EPYC, Intel Xeon).", "r²SCAN+rVV10 single point on a slab in our DFT code, with a search for lower electronic states, 2 runs (64 to 70 atoms): 149 to 166 s each on 16 vCPUs (AMD EPYC).", "optB88-vdW single point on a slab in our DFT code, with a search for lower electronic states, 2 runs (64 to 70 atoms): 41 to 75 s each on 16 vCPUs (AMD EPYC).", "RPBE single point on a slab in our DFT code, with a search for lower electronic states, 2 runs (64 to 70 atoms): 45 to 111 s each on 16 vCPUs (AMD EPYC, Intel Xeon).", "searches for saddles and their ends with a learned potential, and not DFT (70 atoms): 13 s on one shared H100.", "rev-vdW-DF2 force constants of an adsorbate by finite differences in our DFT code (70 atoms): 495 s on 16 vCPUs (AMD EPYC)."]}